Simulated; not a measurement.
{"formula": "La6CoRh2Pd", "space_group": "R3", "property": "optical response and colour of a metal", "method": {"name": "r²SCAN", "program": "dft", "known_error": "In our tests on 21 metals, its reflectance near 633 nm missed the measured one by 4 percentage points in the median, but by 19 to 28 in copper, TiN and AuAl₂, and in an earlier test by 38 in VN."}, "notes": ["The spectrum is that of independent particles, without local fields or spin–orbit coupling. The free electrons' damping isn't calculated, but taken as 0.1 eV. The transitions between bands are smeared by 0.1 eV, and their lifetimes, which would smooth peaks and dips, are left out.", "A reflectance is a flat surface's at normal incidence, and the colour is that of its mirror reflection in daylight. They and ε are means over polarisations. The film is free-standing and has that mean ε, and the sunlight is AM1.5G. The sphere is far smaller than the wavelength, and a value for a range is a mean over photon energy.", "r²SCAN misplaces the f levels of La, so the transitions from or to them are unreliable.", "The lowest plasmon is taken as the first energy at which ε₁ rises through zero with an ε₂ under 2, or under 5 if that zero is sharp. The strongest peak of energy loss can lie far higher. Over 8 eV ε₁ often grazes zero, so the plasmon can be many eV wide, and another zero could have counted. Its energy hasn't been tested against measurement.", "The remaining notes are on the crystal's structure and ground state.", "r²SCAN puts the magnetic metals Cr, Fe and Co too low in energy beside many of their compounds, so one that has been made can seem unstable, most of all where that element is among its competing phases."], "values": {"unscreened_plasma_energy_of_free_electrons_eV": 2.21, "least_unscreened_plasma_energy_over_polarisations_eV": 2.14, "polarisation_of_plasmon_and_onset": "none, as they are those of the mean ε", "lowest_plasmon_eV": 10.22, "interband_onset_eV": null, "reflectance_percent": {"450 nm": 50, "550 nm": 51, "633 nm": 52, "650 nm": 53}, "permittivity_at_633_nm": {"ε1": -0.17, "ε2": 19}, "interband_ε2": {"0.5 eV": 57, "0.75 eV": 38, "1 eV": 36, "1.25 eV": 29, "1.5 eV": 25, "2 eV": 18, "3 eV": 14, "5 eV": 5.9}, "plasmonic_quality_−ε1/ε2_at_633_nm": 0.01, "colour_CIELAB": {"L*": 77, "a*": 0, "b*": 1, "C*": 1}, "sunlight_absorbed_by_an_opaque_piece_percent": 44, "daylight_through_a_10_nm_film_percent": 25, "width_of_hyperbolic_range_eV": 0.0, "absorption_of_a_small_sphere_in_water_um2_per_um3": {"400 to 700 nm": 16, "700 to 1350 nm": 5.4}, "mean_interband_ε2_from_800_to_2500_nm": 35}, "structure": {"cell": {"a": 7.153, "c": 19.782}, "sites": [["La", "9b", -0.0012, 0.6561, 0], ["La", "9b", 0.009, 0.354, 0.1717], ["Co", "3a", 0, 0, 0.5929], ["Rh", "3a", 0, 0, 0.244], ["Rh", "3a", 0, 0, 0.7507], ["Pd", "3a", 0, 0, 0.0902]], "relaxed_in": "r²SCAN", "starting_structure": "a calculated one from the Alexandria database"}, "ground_state": {"method": "r²SCAN", "program": "dft", "energy_above_hull_meV_per_atom": 83, "magnetic_order": "none"}, "notes_on_the_results": {"notes": ["The free electrons' plasma energy is 2.21 eV (2.1 across c and 2.4 along c). The mean ε₁ first rises through zero at 0.66 eV, but with an ε₂ of 42 that is too damped to count as a plasmon. The lowest zero that is sharp, or has little loss, is the plasmon at 10.22 eV.", "The mean ε₂ of the transitions between bands is already over 1 at 0.3 eV, the lowest energy that is looked at, so no onset is given. A clear window, in which it stays under 1 just above the plasmon, is looked for only where the plasmon lies under 5 eV.", "At 633 nm, by axis, ε is 1.2 + 17i across c and −2.9 + 22i along c. Depending on the polarisation, it reflects 50% across c and 58% along c, a contrast of 8 points.", "The absorption of a small sphere of it in water has no strong, clear peak between 0.5 and 5 eV, but rises to 91 μm² per μm³ by 5 eV. The sphere's plasmon needs ε₁ near −3.5 and a small ε₂.", "From 1.28 eV to 3.05 eV, ε₁ is negative for one polarisation and positive for another, and that is the widest of several such stretches. But to count as hyperbolic it has to be larger in size than ε₂ in both, and no such range is 0.05 eV wide. Within that stretch it comes nearest at 2.24 eV, where ε is 1.6 + 17i across c and −2.0 + 20i along c."]}, "run_times": {"this_property": ["r²SCAN single point with independent-particle optics (10 atoms, 6×6×6 k-mesh, 241 bands, k·p interpolation between the k-points): 6.0 min on 4 vCPUs (AMD EPYC)."]}}